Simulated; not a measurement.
{"formula": "CaLaCuSi3", "space_group": "Fmmm", "property": "Bader charges", "method": {"name": "r²SCAN, with Bader's analysis of the density", "program": "our DFT code", "known_error": "In our tests on over 100 crystals, our DFT code's and VASP's mean charges of an element differed by 0.01 e in the median, and by about 0.3 e at most, in perchlorates, where our DFT code's match a calculation with all the electrons."}, "notes": ["A Bader charge is not an oxidation state: in a salt it's usually smaller, and in an alloy it also counts how the atoms share the space.", "Our own script averages the atoms' charges, and gives any maximum of the density on a bond between two like atoms of a non-metal or metalloid to those atoms.", "Electrons between the atoms, as in an electride, count as an atom's unless the density has a maximum there."], "structure": {"cell": {"a": 8.114, "b": 8.81, "c": 13.989}, "sites": [["Ca", "8f", 0.25, 0.25, 0.25], ["La", "8h", 0, 0.2439, 0], ["Cu", "8i", 0, 0, 0.3325], ["Si", "8i", 0, 0, 0.1692], ["Si", "16n", 0.2455, 0, 0.4151]], "relaxed_in": "r²SCAN", "starting_structure": "a calculated one from the Open Quantum Materials Database"}, "values": {"mean_charges_e": {"Ca": 1.4, "La": 1.44, "Cu": -0.61, "Si": -0.74}, "mean_basin_volumes_Å3": {"Ca": 14.2, "La": 22.5, "Cu": 19.3, "Si": 23.0}}, "ground_state": {"method": "r²SCAN", "program": "our DFT code", "energy_above_hull_meV_per_atom": 1, "magnetic_order": "none"}, "run_times": {"this_property": ["Our DFT code, r²SCAN single point with Bader charges (12 atoms, 360 k-points): 13 s on 16 vCPUs (AMD EPYC)."]}}